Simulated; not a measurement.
{"material": "IrSn₂ on diamond(110)", "family": "contacts to diamond", "design": {"semiconductor": "diamond", "face": "(110)", "contact": "IrSn2", "termination": null}, "name": "IrSn₂ on diamond(110)", "semiconductor": "diamond", "semiconductor_face": "(110)", "contact": "IrSn2", "contact_structure": "relaxed from COD 9009019", "contact_space_group": "Fm-3m", "spin": "none, so any magnetic order is left out", "terminating_element": null, "segregated_element": null, "method": "Periodic cells of alternating semiconductor and contact, each with two interfaces and its own orientation of the contact, which takes the strain. The learned potential PET-MAD chose each cell's endings and arrangement. Our DFT code then relaxed all but the semiconductor's middle in r²SCAN (PAW, 480 eV). A barrier joins r²SCAN's Fermi level to the bulk's HSE06 band edges through the electrostatic potential in that middle, with spin–orbit coupling in the valence edge. It and the interface energy are means of the cell's two interfaces. The interface energy is against the bulk semiconductor and the strained contact, whose strain energy is the learned potential's, at the chemical potentials given, which are in the middle of any range that is left free, and against the pure element for any added atoms. That with no reservoir has each cell at the potentials that favour it least, of those that the two crystals allow. A relaxation has settled once its forces are under 0.12 eV/Å and the next step promises under 0.03 eV, or once they are under 0.35 eV/Å and two steps have gained under 0.03 eV.", "check_against_measurements": {"summary": "This method failed its comparison with measurements on such contacts. Against published hole barriers of 38 contacts on bare or terminated diamond, it was 0.62 eV off (root mean square), and 0.31 eV too high on average. The difference between two contacts or terminations was 0.66 eV off, which ties with the 0.67 eV of predicting none. Compounds and interface energies are unchecked. That comparison came before terminated faces were made to keep their order, and a rerun of most of those cases was no better. The calculated gap is 5.30 eV, against a measured 5.47 (as quoted by Baumann and Nemanich, Journal of Applied Physics 83, 2072, 1998). So these values are this method's, and aren't known to be a real contact's.", "properties": {}}, "notes": ["with one cell, the barrier is that of the arrangement found, and another search could give a different one", "every interface is clean and at 0 K; the search lets the outer 3 to 4 Å of each crystal mix, which for a reactive metal can take up most or all of the contact, as that may be only 11 Å thick", "the search is short and can miss the lowest arrangement, and the barriers have no image lowering or band bending", "the k-mesh is shifted to leave out the zone's centre, so states at a band's very edge aren't sampled; a negative barrier means that the Fermi level lies in the band, and its size is rough", "VASP supplied the band edges' small steps from the k-mesh to the true extrema, and the spin–orbit shift"], "electron_barrier_eV": 4.08, "hole_barrier_eV": 1.22, "hse06_band_gap_eV": 5.3, "interface_energy_J_per_m2": 4.2, "interface_energy_with_no_reservoir_J_per_m2": 4.54, "values_are": "means over the cells", "cells_without_a_result": 0, "barrier_standard_error_eV": 0.14, "barrier_standard_error_is": "from the 0.14 eV by which such a contact's cells usually scatter", "chemical_potentials_against_the_elements_eV": {"C": 0.0, "Ir": -0.57, "Sn": -0.29}, "cells": [{"contact_face": "(110)", "contact_strains_percent": [-3.1, -3.1], "area_angstrom2": 26.9, "formula": "C72Ir4Sn12", "electron_barrier_eV": 4.08, "hole_barrier_eV": 1.22, "interface_energy_J_per_m2": 4.2, "k_mesh": [6, 4, 1], "largest_force_eV_per_angstrom": 0.331, "relaxation_settled": true, "thickest_mixed_layer_angstrom": 0.0, "contact_atoms": 16, "contact_atoms_over_3.6_angstrom_from_the_semiconductors": 12, "structure_from_the_learned_potential": {"lattice_angstrom": [[2.518, 3.561, 0.0], [-5.035, 3.561, 0.0], [-0.025, 1.753, 28.939]], "species": ["Sn", "Sn", "Ir", "Sn", "Sn", "C", "C", "C", "C", "C", "C", "C", "C", "C", "C", "C", "C", "C", "C", "C", "C", "C", "C", "C", "C", "C", "C", "C", "C", "C", "C", "C", "C", "C", "C", "C", "C", "C", "C", "C", "C", "C", "C", "C", "C", "C", "C", "C", "C", "C", "C", "C", "C", "C", "C", "C", "C", "C", "C", "C", "C", "C", "C", "C", "C", "C", "C", "C", "C", "C", "C", "C", "C", "C", "C", "C", "C", "Sn", "Sn", "Ir", "Sn", "Sn", "Sn", "Ir", "Sn", "Sn", "Ir", "Sn"], "cartesian_positions_angstrom": [[-3.155, 5.019, -11.047], [-0.612, 3.035, -11.044], [-0.625, 5.811, -10.736], [-3.77, 3.729, -8.498], [0.018, 4.303, -8.503], [1.28, 1.824, -6.942], [0.006, 2.645, -6.945], [-2.474, 6.182, -6.941], [-1.275, 1.848, -6.946], [-2.529, 2.686, -6.854], [-1.226, 5.336, -6.846], [0.007, 0.014, -5.697], [1.261, 4.456, -5.698], [-3.771, 4.465, -5.672], [0.009, 3.558, -5.673], [-2.517, 3.588, -5.652], [-1.247, 4.43, -5.648], [-2.514, 6.236, -4.419], [1.256, 1.79, -4.406], [-1.264, 1.783, -4.41], [-0.001, 2.67, -4.41], [-2.524, 2.678, -4.402], [-1.256, 5.339, -4.4], [-2.518, 3.561, -3.147], [-1.259, 4.451, -3.147], [-2.518, 7.121, -3.147], [-3.777, 4.451, -3.147], [0.0, 3.561, -3.147], [-1.259, 0.89, -3.147], [-1.259, 5.341, -1.888], [-2.518, 2.67, -1.888], [-3.777, 5.341, -1.888], [-2.518, 6.231, -1.888], [-1.259, 1.78, -1.888], [0.0, 2.67, -1.888], [-2.518, 3.561, -0.629], [-1.259, 4.451, -0.629], [-2.518, 7.121, -0.629], [-3.777, 4.451, -0.629], [0.0, 3.561, -0.629], [1.259, 4.451, -0.629], [-1.259, 5.341, 0.629], [-2.518, 2.67, 0.629], [-3.777, 5.341, 0.629], [-2.518, 6.231, 0.629], [-1.259, 1.78, 0.629], [0.0, 2.67, 0.629], [-2.518, 3.561, 1.888], [-1.259, 4.451, 1.888], [-2.518, 7.121, 1.888], [-3.777, 4.451, 1.888], [0.0, 3.561, 1.888], [1.259, 4.451, 1.888], [-1.259, 5.341, 3.147], [-2.518, 2.67, 3.147], [-3.777, 5.341, 3.147], [-2.518, 6.231, 3.147], [-1.259, 1.78, 3.147], [0.0, 2.67, 3.147], [0.005, 3.562, 4.398], [-1.256, 0.891, 4.402], [0.004, -0.005, 4.414], [-2.521, 3.563, 4.405], [-1.26, 4.448, 4.415], [-3.773, 4.445, 4.402], [-1.266, 1.805, 5.646], [-0.002, 2.65, 5.643], [-2.522, 2.679, 5.674], [-3.784, 5.333, 5.668], [-2.525, 6.223, 5.693], [-1.26, 5.342, 5.694], [0.019, 3.549, 6.843], [-1.288, 0.899, 6.843], [-0.035, 0.062, 6.933], [-3.788, 4.414, 6.936], [-1.229, 4.391, 6.936], [-2.512, 3.598, 6.943], [1.262, 2.509, 8.492], [-2.523, 1.937, 8.495], [0.622, 4.0, 10.727], [-1.906, 3.208, 11.046], [0.638, 1.219, 11.028], [-0.592, 4.879, 13.271], [-3.169, 4.004, 13.355], [1.803, 3.132, 13.259], [0.664, 1.316, 15.659], [0.606, 4.003, 15.577], [-1.973, 3.131, 15.669]]}, "structure_relaxed_in_r2scan": {"lattice_angstrom": [[2.518, 3.561, 0.0], [-5.035, 3.561, 0.0], [-0.026, 1.781, 28.853]], "species": ["Sn", "Sn", "Ir", "Sn", "Sn", "C", "C", "C", "C", "C", "C", "C", "C", "C", "C", "C", "C", "C", "C", "C", "C", "C", "C", "C", "C", "C", "C", "C", "C", "C", "C", "C", "C", "C", "C", "C", "C", "C", "C", "C", "C", "C", "C", "C", "C", "C", "C", "C", "C", "C", "C", "C", "C", "C", "C", "C", "C", "C", "C", "C", "C", "C", "C", "C", "C", "C", "C", "C", "C", "C", "C", "C", "C", "C", "C", "C", "C", "Sn", "Sn", "Ir", "Sn", "Sn", "Sn", "Ir", "Sn", "Sn", "Ir", "Sn"], "cartesian_positions_angstrom": [[-3.152, 4.99, -11.006], [-0.638, 3.016, -11.002], [-0.638, 5.785, -10.736], [-3.81, 3.709, -8.475], [0.033, 4.291, -8.48], [1.265, 1.813, -6.935], [0.001, 2.628, -6.936], [-2.487, 6.157, -6.926], [-1.281, 1.841, -6.936], [-2.533, 2.669, -6.839], [-1.234, 5.334, -6.839], [0.006, 0.004, -5.695], [1.266, 4.442, -5.695], [-3.775, 4.45, -5.666], [0.006, 3.557, -5.668], [-2.516, 3.587, -5.645], [-1.247, 4.422, -5.647], [-2.515, 6.226, -4.413], [1.253, 1.783, -4.407], [-1.258, 1.776, -4.412], [0.009, 2.662, -4.408], [-2.52, 2.666, -4.395], [-1.252, 5.335, -4.399], [-2.518, 3.561, -3.147], [-1.259, 4.451, -3.147], [-2.518, 7.121, -3.147], [-3.777, 4.451, -3.147], [0.0, 3.561, -3.147], [-1.259, 0.89, -3.147], [-1.259, 5.341, -1.888], [-2.518, 2.67, -1.888], [-3.777, 5.341, -1.888], [-2.518, 6.231, -1.888], [-1.259, 1.78, -1.888], [0.0, 2.67, -1.888], [-2.518, 3.561, -0.629], [-1.259, 4.451, -0.629], [-2.518, 7.121, -0.629], [-3.777, 4.451, -0.629], [0.0, 3.561, -0.629], [1.259, 4.451, -0.629], [-1.259, 5.341, 0.629], [-2.518, 2.67, 0.629], [-3.777, 5.341, 0.629], [-2.518, 6.231, 0.629], [-1.259, 1.78, 0.629], [0.0, 2.67, 0.629], [-2.518, 3.561, 1.888], [-1.259, 4.451, 1.888], [-2.518, 7.121, 1.888], [-3.777, 4.451, 1.888], [0.0, 3.561, 1.888], [1.259, 4.451, 1.888], [-1.259, 5.341, 3.147], [-2.518, 2.67, 3.147], [-3.777, 5.341, 3.147], [-2.518, 6.231, 3.147], [-1.259, 1.78, 3.147], [0.0, 2.67, 3.147], [-0.001, 3.559, 4.399], [-1.262, 0.886, 4.405], [-0.003, -0.005, 4.415], [-2.526, 3.558, 4.409], [-1.264, 4.447, 4.417], [-3.77, 4.44, 4.409], [-1.271, 1.805, 5.656], [0.001, 2.64, 5.641], [-2.525, 2.673, 5.673], [-3.783, 5.336, 5.672], [-2.525, 6.221, 5.696], [-1.262, 5.345, 5.706], [0.022, 3.554, 6.836], [-1.28, 0.892, 6.852], [-0.03, 0.066, 6.932], [-3.783, 4.413, 6.942], [-1.229, 4.376, 6.939], [-2.516, 3.601, 6.936], [1.285, 2.52, 8.483], [-2.558, 1.936, 8.478], [0.604, 4.008, 10.74], [-1.912, 3.212, 11.011], [0.602, 1.238, 11.002], [-0.614, 4.889, 13.256], [-3.181, 4.007, 13.282], [1.803, 3.126, 13.251], [0.643, 1.328, 15.601], [0.593, 4.007, 15.574], [-1.976, 3.126, 15.606]]}}], "notes_on_the_results": {"notes": ["the search could add or remove atoms at the chemical potentials given, as if from a reservoir, and the interface energy includes what that gained; had the two crystals been their only source, with pure elements left over, the same cells would give 4.54 J/m², or less if those elements reacted in turn"]}, "run_times": ["structure search with the learned potential PET-MAD (88 atoms): 547 s on 16 vCPUs (AMD EPYC).", "r²SCAN relaxation in our DFT code (88 atoms): 116 s on 16 vCPUs (Intel Xeon).", "r²SCAN single point in our DFT code (88 atoms): 120 s on 16 vCPUs (Intel Xeon)."]}